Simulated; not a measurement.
{"title": "Dissociative adsorption, on bare Co(0001): RuCp₂ dissociates at its bond to Cp", "sort": "dissociative adsorption", "process": "Steps of this sort occur in chemical vapour and atomic layer deposition. These molecules and this surface are one of many combinations that were calculated for comparison, and need not be a working process.", "equation": "RuCp₂ → Ru(C₅H₅)* + C₅H₅*", "notation": "A star marks what is bound to the surface. Cp is cyclopentadienyl.", "surface": "bare Co(0001)", "molecules": ["RuCp₂, bis(cyclopentadienyl)ruthenium"], "series": [{"series": "on several surfaces: RuCp₂ dissociates at its bond to Cp", "what_changes": "the surface", "here": "bare Co(0001)"}, {"series": "on bare Co(0001): M(C₅H₅)₂ dissociates at its bond to Cp", "what_changes": "the central atom M", "here": "Ru"}], "method": {"slab": "The slab was cut from the bulk crystal, with 4 atomic layers. The lowest 2 are held at the bulk's places. The cell has r²SCAN+rVV10's own lattice constants. For this record DFT relaxed all but the 32 held atoms of the slab's 64 (Co₆₄), in a periodic cell of 9.85 by 9.85 Å at 120° (0.84 nm²) that is 25 Å high.", "dft": "Plane-wave PAW DFT in our DFT code, with a cutoff of 510 eV (around which the plane waves fade out), a 3×3 mesh of k-points shifted from Γ by 0.5 and 0.5 of a step, Gaussian smearing of 0.2 eV and a dipole correction. Each gas is one molecule in a box, at the same cutoff. Structures were converged on r²SCAN+rVV10's own forces, to 0.03 eV/Å unless a doubt says otherwise, by our optimiser, in which a learned potential only chooses the next point. Each energy is then a single point with a search for lower electronic states, magnetic ones included. That search keeps the metal's magnetic order.", "search": "Paths were searched with the potential PET-OMat (PET-OMat-S 1.0, learned from PBE with spin), with D3(BJ) added. From 4 choices of reacting atoms it relaxed 311 poses with the bonds half made, tried to climb from 35 of them to saddles, and drove the bonds from 30 other starts, and found 7 paths, repeats included. The choices were of these sorts: over one Co atom; with the molecule's Ru brought to a Co atom bonded to nine Co, and its C to a Co atom bonded to nine Co. A second learned potential made 135 further searches for saddles and relaxed 200 poses of the adsorbed gas. 5 of the lowest paths were then tried in DFT. A path, or another reaction altogether, may exist.", "warnings": "The optimiser's points go through the program's interface for dynamics, which can warn of a trajectory's energy whenever the search jumps to an unrelated structure. A real change of electronic state at a given structure shows against its single point, and is then listed as a doubt."}, "known_errors": ["This sort of step missed our check against measurements. Against 10 barriers from the gas to the dissociation of H₂, CH₄ and NH₃ on elemental metals, derived from experiments, r²SCAN+rVV10 was off by 0.34 eV on average (55% of their mean size), and too low in 9. Of 24 differences over 0.3 eV between those cases, r²SCAN+rVV10 had the right sign in 24, and was off by 0.26 eV (35%) on average. Most of the references are for a rigid face, where ours relaxes. That of H₂ on Ru is on the way in from the gas, where ours is a later saddle. No precursor was checked.", "In 97 random steps of this kind, searched with one potential, a second search with twice the tries found a path more than 0.1 eV lower, or one with no barrier, in 16, where barriers averaged 0.9 eV. Three slower ones hadn't ended, and neither search can find a mechanism that wasn't among its routes.", "On our structures, mostly of non-metals, VASP's single points repeated 133 of r²SCAN+rVV10's barriers to 0.008 eV on average (1% of their mean size), and 159 reaction energies to 0.012 eV (1%). A finer k-mesh moved such values by under 0.01 eV on average (under 1%), and by 0.17 eV at most.", "Energies are electronic ones, extrapolated to no smearing, with no zero-point, thermal or entropy terms and no spin–orbit coupling. They hold for this slab and coverage, and the slab's size wasn't varied for this case."], "doubts": ["Some of these results are doubtful; see the notes after them."], "reacting_bonds": {"where_the_product's_search_began": "with the molecule's Ru brought to a Co atom bonded to nine Co, and its C to a Co atom bonded to nine Co", "bonds_to_break": ["Ru65–C76", "Ru65–C77", "Ru65–C78", "Ru65–C79", "Ru65–C80"], "pairs_that_the_search_drew_together": ["Ru65–Co52", "C76–Co64"]}, "outcome": "No path for this step was found, so the barrier is unknown. One search ended thus: “The search hadn't ended after 540 DFT calculations.” The product is the lowest that a separate search with the potential found, relaxed by DFT.", "values": [{"quantity": "barrier", "definition": "No path was found.", "eV": null}, {"quantity": "adsorption energy", "definition": "The energy of the adsorbed complex less that of the reactants apart. In that state a ligand has largely left its centre, so the gas isn't merely adsorbed. Only places near the reacting sites were searched.", "eV": null, "withheld_because": ["In the adsorbed complex, Ru65–C66, Ru65–C67, Ru65–C69 and Ru65–C70 parted, so that isn't a state of the whole gas."]}, {"quantity": "reaction energy", "definition": "The energy of the surface after the step less that of the reactants apart. It's negative where the step releases energy.", "eV": {"r²SCAN+rVV10": -1.97, "rev-vdW-DF2": -1.88, "RPBE": 0.34}}], "states": {"about": "All of these are r²SCAN+rVV10's, unless a key names another method. An atom's number is its place in the cell, and a bonded neighbour is any atom within about 1.3 times the sum of the covalent radii, which at a saddle can be a mere contact. Energies count from the surface before the step, with any arriving gas far away. Stiff vibrations are the harmonic ones above 1300 cm⁻¹, of the atoms around the reacting bonds alone. Atoms' moments are Hirshfeld's. Where a molecule has no bound empty level, its LUMO is a state of its box. A d band's centre is taken from 10 eV below the Fermi level to 5 eV above. The dipole is the whole cell's, and is positive where its positive end is on top.", "in_order": [{"state": "the surface before the step", "is": "a minimum", "bonded_neighbours_Å": {"Co52": "9 Co at 2.39 to 2.46", "Co64": "9 Co at 2.39 to 2.46"}, "bader_charges_e": {"Co52": -0.02, "Co64": -0.02}, "moments_muB": {"cell": 114.57, "Co52": 1.8, "Co64": 1.8}, "work_function_eV": 5.11, "d_band_centres_from_the_fermi_level_eV": {"Co52": -1.72, "Co64": -1.72}, "cell's_moment_by_method_muB": {"r²SCAN+rVV10": 114.6, "rev-vdW-DF2": 106.6, "RPBE": 107.5}, "dipole_e_Å": 0.02}, {"state": "the arriving gas", "is": "a molecule of RuC₁₀H₁₀", "lengths_Å": {"Ru65–C76": 2.18, "Ru65–C77": 2.18, "Ru65–C78": 2.18, "Ru65–C79": 2.18, "Ru65–C80": 2.18}, "bonded_neighbours_Å": {"Ru65": "10 C at 2.18 to 2.18", "C76": "H81 1.08, C77 1.43, C80 1.43, Ru65 2.18", "C77": "H82 1.08, C78 1.43, C76 1.43, Ru65 2.18", "C78": "H83 1.08, C77 1.43, C79 1.43, Ru65 2.18", "C79": "H84 1.08, C80 1.43, C78 1.43, Ru65 2.18", "C80": "H85 1.08, C79 1.43, C76 1.43, Ru65 2.18"}, "bader_charges_e": {"Ru65": 0.66, "C76": -0.11, "C77": -0.11, "C78": -0.11, "C79": -0.11, "C80": -0.11}, "homo_lumo_gap_eV": {"r²SCAN+rVV10": 4.28}}, {"state": "the adsorbed complex", "is": "a minimum off the path, which may lie at another site", "lengths_Å": {"Ru65–C76": 2.26, "Ru65–C77": 2.26, "Ru65–C78": 2.25, "Ru65–C79": 2.26, "Ru65–C80": 2.27, "Ru65–Co64": 2.44, "Ru65–Co63": 2.44}, "bonded_neighbours_Å": {"Co63": "9 Co at 2.41 to 2.59, Ru65 2.44", "Co64": "9 Co at 2.41 to 2.59, Ru65 2.44", "Ru65": "C78 2.25, C76 2.26, C77 2.26, C79 2.26, C80 2.27, C68 2.35, Co64 2.44, Co63 2.44, Co52 2.47", "C76": "H81 1.08, C80 1.42, C77 1.43, Ru65 2.26", "C77": "H82 1.09, C76 1.43, C78 1.43, Ru65 2.26", "C78": "H83 1.08, C79 1.42, C77 1.43, Ru65 2.25", "C79": "H84 1.08, C78 1.42, C80 1.43, Ru65 2.26", "C80": "H85 1.08, C76 1.42, C79 1.43, Ru65 2.27"}, "bader_charges_e": {"Co63": -0.01, "Co64": -0.01, "Ru65": 0.27, "C76": -0.09, "C77": -0.13, "C78": -0.09, "C79": -0.11, "C80": -0.11, "sum over the atoms from the gas": -0.73}, "moments_muB": {"cell": 115.36, "Co63": 1.83, "Co64": 1.83, "Ru65": 0.61, "C76": -0.01, "C77": 0.0, "C78": -0.01, "C79": 0.0, "C80": 0.01}, "work_function_eV": 3.36, "dipole_e_Å": 0.83, "other_bonds_since_the_reactants": "Co52–C68, Co53–C69, Co53–C70, Co56–C66, Co56–C67, Co63–Ru65 and Co64–Ru65 formed, and Ru65–C66, Ru65–C67, Ru65–C69 and Ru65–C70 parted"}, {"state": "the surface after the step", "is": "a minimum", "energy_eV": -1.97, "lengths_Å": {"Ru65–C76": 4.53, "Ru65–C77": 4.74, "Ru65–C78": 4.53, "Ru65–C79": 5.11, "Ru65–C80": 4.65, "Ru65–Co52": 2.33, "C76–Co64": 2.79}, "stiff_vibrations_per_cm": [1304, 1366, 1371, 3114, 3156, 3171, 3174, 3186], "bonded_neighbours_Å": {"Co52": "Ru65 2.33, 9 Co at 2.39 to 2.62", "Co64": "9 Co at 2.43 to 2.53", "Ru65": "C67 2.26, C70 2.26, C66 2.26, C69 2.27, C68 2.27, Co63 2.33, Co52 2.33, Co51 2.40", "C76": "H81 1.08, C80 1.44, C77 1.46, Co60 2.15", "C77": "H82 1.08, C78 1.45, C76 1.46, Co61 2.06", "C78": "H83 1.09, C77 1.45, C79 1.45, Co61 2.32", "C79": "H84 1.08, C78 1.45, C80 1.45, Co57 2.04", "C80": "H85 1.08, C76 1.44, C79 1.45, Co60 2.23"}, "bader_charges_e": {"Co52": -0.07, "Co64": 0.12, "Ru65": 0.14, "C76": -0.16, "C77": -0.16, "C78": -0.19, "C79": -0.15, "C80": -0.17, "sum over the atoms from the gas": -0.68}, "moments_muB": {"cell": 115.03, "Co52": 1.72, "Co64": 1.91, "Ru65": 0.55, "C76": -0.02, "C77": -0.03, "C78": 0.0, "C79": -0.04, "C80": 0.0}, "work_function_eV": 3.69, "cell's_moment_by_method_muB": {"r²SCAN+rVV10": 115.0, "rev-vdW-DF2": 105.1, "RPBE": 106.3}, "dipole_e_Å": 0.68, "other_bonds_since_the_reactants": "Co51–Ru65, Co57–C79, Co60–C76, Co60–C80, Co61–C77, Co61–C78 and Co63–Ru65 formed"}]}, "structures": {"about": "Positions in Å of the reacting groups and the atoms that hold them, with the vacuum along +z. The slab is periodic in its plane, so two bonded atoms may be printed a cell apart. The minima and saddles are r²SCAN+rVV10's.", "the surface before the step": "Co51 -1.24 4.98 11.99; Co52 -2.47 7.11 11.99; Co57 1.23 9.25 11.99; Co60 -7.39 7.11 11.99; Co61 -6.16 9.25 11.99; Co63 -3.70 4.98 11.99; Co64 -4.93 7.11 11.99", "the surface after the step": "Co51 -1.20 4.96 12.05; Co52 -2.46 7.19 11.98; Co57 -3.71 0.73 12.08; Co60 -7.39 7.05 12.10; Co61 -6.13 9.28 12.07; Co63 -3.77 4.93 11.99; Co64 -4.89 7.07 12.08; Ru65 -2.60 5.77 13.83; C66 -1.68 6.72 15.66; C67 -1.45 5.31 15.71; C68 -2.72 4.67 15.81; C69 -3.73 5.67 15.79; C70 -3.08 6.94 15.70; H71 -0.92 7.49 15.59; H72 -0.49 4.82 15.70; H73 -2.89 3.61 15.88; H74 -4.79 5.49 15.85; H75 -3.57 7.90 15.67; C76 -1.84 -1.03 14.10; C77 -1.27 0.31 14.08; C78 -2.37 1.25 14.00; C79 -3.61 0.51 14.10; C80 -3.28 -0.90 14.09; H81 -1.32 -1.90 14.47; H82 -0.31 0.56 14.50; H83 -2.28 2.30 14.27; H84 -4.52 0.92 14.52; H85 -3.96 -1.68 14.40"}, "notes_on_the_results": {"doubts": ["In the adsorbed complex the molecule comes within 2.2 Å of its periodic image, so the values are those of a crowded layer."]}, "run_times": ["search for the step's paths with the learned potential PET-OMat and D3(BJ), 2 runs (85 atoms): 3,694 to 4,256 s each on 16 vCPUs (AMD EPYC, Intel Xeon).", "first guesses at the step's saddles with the learned potential PET-OMat and D3(BJ), 2 runs (85 atoms): 263 to 359 s each on 16 vCPUs (AMD EPYC).", "searches for saddles and their ends with a learned potential, and not DFT, 6 runs (85 atoms): 31 to 1,021 s each on one shared H100.", "turning groups about their bonds, with no energies, 2 runs: 2 s each on 4 vCPUs (AMD EPYC, Intel Xeon).", "relaxations with a learned potential, and not DFT, 3 runs (85 atoms): 21 to 128 s each on one shared H100.", "checks of the proposed structures with the learned potential PET-OMat and D3(BJ), 3 runs (85 atoms): 14 to 298 s each on 8 vCPUs (AMD EPYC, Intel Xeon).", "r²SCAN+rVV10 relaxation in our DFT code, with the learned potential PET-OMat choosing the steps, 9 runs (64 to 85 atoms): 420 to 1,025 s each on 16 vCPUs (AMD EPYC, Intel Xeon).", "r²SCAN+rVV10 single point in our DFT code, with a search for lower electronic states, 9 runs (64 to 85 atoms): 301 to 629 s each on 16 vCPUs (AMD EPYC, AMD EPYC 9755, Intel Xeon).", "r²SCAN+rVV10 relaxation of a molecule in our DFT code, with the learned potential PET-MAD choosing the steps (21 atoms): 40 s on 8 vCPUs (AMD EPYC).", "r²SCAN+rVV10 single point of a molecule in our DFT code, with a search for lower electronic states (21 atoms): 50 s on 8 vCPUs (AMD EPYC).", "r²SCAN+rVV10 search for saddles and their ends in our DFT code, with the learned potential PET-OMat choosing the steps, 2 runs (85 atoms): 51,899 to 54,022 s each on 16 vCPUs (AMD EPYC).", "search for the lowest product with the learned potential PET-OMat and D3(BJ) (85 atoms): 381 s on 16 vCPUs (AMD EPYC).", "rev-vdW-DF2 single point of a molecule in our DFT code, with a search for lower electronic states (21 atoms): 38 s on 8 vCPUs (AMD EPYC).", "RPBE single point of a molecule in our DFT code, with a search for lower electronic states (21 atoms): 23 s on 8 vCPUs (AMD EPYC).", "rev-vdW-DF2 single point in our DFT code, with a search for lower electronic states, 4 runs (64 to 85 atoms): 199 to 262 s each on 16 vCPUs (AMD EPYC, Intel Xeon).", "RPBE single point in our DFT code, with a search for lower electronic states, 4 runs (64 to 85 atoms): 153 to 341 s each on 16 vCPUs (AMD EPYC, Intel Xeon, Intel Xeon 6975P-C).", "r²SCAN+rVV10 force constants by finite differences in our DFT code, 4 runs (64 to 85 atoms): 842 to 7,344 s each on 16 vCPUs (AMD EPYC, Intel Xeon).", "r²SCAN+rVV10 force constants by finite differences in our DFT code (21 atoms): 418 s on 8 vCPUs (AMD EPYC)."]}